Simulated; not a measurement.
{"formula": "CaPd7Sb2", "space_group": "I4/mmm", "property": "Mössbauer parameters", "of": {"nucleus": "121Sb"}, "method": {"name": "r²SCAN", "program": "dft", "known_error": "In our tests its isomer shifts missed 16 measured ones by 0.5 mm/s on average, and its quadrupole couplings missed 83 measured ones of various elements, three of them Sb's, by 10% in the median."}, "notes": ["The parameters are for atoms at rest. Velocities are for the γ ray of 37.13 keV. The coupling is eQVzz, for the ground level's tabulated quadrupole moment Q of −543 mb (Stone, IAEA, INDC(NDS)-0833, 2021).", "The isomer shift is against InSb, from the density at the nucleus by a straight line that is fitted to the measured shifts of 16 sites. In our tests that line put InSb itself at +0.47 mm/s, and not at zero. How well it ranks similar crystals hasn't been tested.", "Spin–orbit coupling is left out, which can move the gradients at and beside Sb. In our tests it moved some heavy elements' by next to nothing, and Bi's in Bi₂Se₃ by over half."], "structure": {"cell": {"a": 4.088, "c": 22.022}, "sites": [["Ca", "2a", 0, 0, 0], ["Pd", "2b", 0, 0, 0.5], ["Pd", "4d", 0, 0.5, 0.25], ["Pd", "8g", 0, 0.5, 0.0952], ["Sb", "4e", 0, 0, 0.3301]], "relaxed_in": "r²SCAN", "starting_structure": "a calculated one from the Alexandria database"}, "values": {"sites": {"Sb": {"isomer_shift_mm_per_s": 1.47, "quadrupole_coupling_mm_per_s": 2.45, "Vzz_1e21_V_per_m2": -5.6, "asymmetry": 0, "Vzz_axis": "along c"}}}, "ground_state": {"method": "r²SCAN", "program": "dft", "energy_above_hull_meV_per_atom": 79, "magnetic_order": "none"}, "notes_on_the_results": {"notes": ["By Löwdin's projections, Sb's valence shell holds 1.57 s and 3.33 p electrons, of which the p orbital along the axis of Vzz holds 1.16 electrons, and the two across it 1.09 each on average. These counts move charge from anions to cations, so they compare only between sites with like neighbours, and to about 0.03 electron. In our tests an imbalance of under 0.2 electron followed the gradient poorly. In a few test crystals an s electron was worth about −19 mm/s of shift, and a p electron +1."]}, "run_times": {"this_property": ["r²SCAN single point with electric field gradients (10 atoms, 2,304 k-points): 24 s on 16 vCPUs (Intel Xeon).", "r²SCAN single point with electric field gradients (10 atoms, 1,024 k-points): 41 s on 4 vCPUs (Intel Xeon).", "r²SCAN single point (10 atoms, 576 k-points): 41 s on 4 vCPUs (Intel Xeon).", "Together these used 12 vCPU-minutes."]}}